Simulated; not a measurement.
{"formula": "Ca3MgN2", "space_group": "C2/m", "property": "electric field gradients and quadrupole couplings", "method": {"name": "r²SCAN+rVV10", "program": "dft", "known_error": "In our tests on 74 crystals, 83 quadrupole couplings of various elements lay typically 10% from the measured ones, and within 25% four times in five, though small ones can be far off."}, "notes": ["The gradients are for atoms at rest. Vzz is the tensor's principal value of largest size. A coupling is the size of eQVzz/h, for the isotope's tabulated quadrupole moment Q (Stone, IAEA, INDC(NDS)-0833, 2021). A site's number counts its element's sites in the structure's order."], "caution": "Some of these results are doubtful; see the notes after them.", "values": {"sites": {"Ca1": {"Vzz_1e21_V_per_m2": -0.5, "asymmetry": 0.39, "isotope": "43Ca", "quadrupole_coupling_size_MHz": 0.49, "highest_NQR_line_MHz": 0.103}, "Ca2": {"Vzz_1e21_V_per_m2": 1.02, "asymmetry": 0.14, "isotope": "43Ca", "quadrupole_coupling_size_MHz": 1.01, "highest_NQR_line_MHz": 0.216}, "Ca3": {"Vzz_1e21_V_per_m2": -1.51, "asymmetry": 0.53, "isotope": "43Ca", "quadrupole_coupling_size_MHz": 1.49, "highest_NQR_line_MHz": 0.309}, "Mg": {"Vzz_1e21_V_per_m2": 2.41, "asymmetry": 0.1, "isotope": "25Mg", "quadrupole_coupling_size_MHz": 11.6, "highest_NQR_line_MHz": 3.47}, "N1": {"Vzz_1e21_V_per_m2": -2.57, "asymmetry": 0.57, "Vzz_axis": "towards a neighbouring Ca", "isotope": "14N", "quadrupole_coupling_size_MHz": 1.27, "highest_NQR_line_MHz": 1.13}, "N2": {"Vzz_1e21_V_per_m2": 2.66, "asymmetry": 0.45, "Vzz_axis": "along a", "isotope": "14N", "quadrupole_coupling_size_MHz": 1.32, "highest_NQR_line_MHz": 1.14}}}, "structure": {"cell": {"a": 15.189, "b": 3.485, "c": 11.941, "beta": 124.16}, "sites": [["Ca", "4i", 0.1426, 0, 0.2167], ["Ca", "4i", 0.3519, 0, 0.5226], ["Ca", "4i", 0.3543, 0, 0.0429], ["Mg", "4i", 0.1839, 0, 0.7449], ["N", "4i", 0.2449, 0, 0.124], ["N", "4i", 0.2528, 0, 0.63]], "relaxed_in": "r²SCAN+rVV10", "starting_structure": "a calculated one from the Alexandria database"}, "ground_state": {"method": "r²SCAN+rVV10", "program": "dft", "energy_above_hull_meV_per_atom": 60, "magnetic_order": "none"}, "notes_on_the_results": {"notes": ["By Löwdin's projections, N1's p orbital along the axis of Vzz holds 1.55 electrons, and the two across it 1.51 each on average; N2's p orbital along the axis of Vzz holds 1.46 electrons, and the two across it 1.51 each on average. These counts move charge from anions to cations, so they compare only between sites with like neighbours, and to about 0.03 electron. In our tests an imbalance of under 0.2 electron followed the gradient poorly.", "At Ca1, Ca2, Ca3 and Mg, a coarser mesh of k-points may change the gradient by up to a quarter, or by 0.04 × 10²¹ V/m² where it is small."]}, "run_times": {"this_property": ["r²SCAN+rVV10 single point with electric field gradients, 2 runs (12 atoms): 15 s (400 k-points) and 19 s (735 k-points) on 16 vCPUs (AMD EPYC).", "r²SCAN+rVV10 single point (12 atoms, 400 k-points): 17 s on 16 vCPUs (AMD EPYC).", "Together these used 14 vCPU-minutes."]}}